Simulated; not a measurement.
{"material": "amorphous Si₆₂P₃₀Y₈ oxide", "nominal_atomic_percent": {"O": 67.85, "P": 9.65, "Si": 19.94, "Y": 2.57}, "how_its_cells_were_made": "The learned potential PET-MAD-S 1.6 cooled 6 melts of about 99 atoms (starting temperature 4100 to 4500 K) at 91 to 99 K/ps, with its pressure corrected to DFT's, to 45% of their starting temperature, and then to 300 K in a few ps. VASP, in r²SCAN+rVV10 without spin, then relaxed each glass's atoms and volume at 0 K. Springs kept the hot anions from pairing. So fast a quench leaves more disorder than a real glass has, and the composition may really crystallise or unmix.", "cell": "Number 6 of 6. One cell's values scatter about the glass's.", "atoms_in_the_cell": {"O": 65, "P": 9, "Si": 19, "Y": 3}, "structure": {"method": "A learned potential's quench, last relaxed in r²SCAN+rVV10 by our DFT code.", "cubic_cell_side_angstrom": 10.915, "positions_angstrom": {"O": [[5.88, 6.37, 6.8], [9.52, 0.94, 6.98], [7.86, 8.36, 5.06], [0.54, 3.11, 0.51], [7.22, 8.76, 2.35], [3.64, 8.18, 4.34], [9.59, 10.43, 9.09], [1.3, 10.0, 8.61], [4.44, 0.18, 5.87], [2.03, 0.96, 1.44], [2.92, 8.8, 10.06], [1.45, 7.85, 6.64], [3.38, 0.27, 9.63], [5.05, 4.31, 0.58], [8.3, 6.56, 3.26], [7.57, 3.39, 3.02], [3.76, 6.43, 2.47], [10.24, 8.34, 2.29], [0.16, 9.36, 10.89], [1.63, 0.62, 5.79], [2.63, 4.47, 1.78], [5.95, 10.04, 4.17], [7.33, 3.72, 10.31], [9.76, 2.18, 2.29], [3.57, 9.63, 7.74], [3.93, 2.33, 7.66], [3.78, 0.28, 3.54], [8.43, 1.83, 9.21], [7.16, 10.86, 7.82], [7.93, 0.8, 3.28], [6.17, 8.73, 0.13], [1.26, 7.07, 9.02], [3.91, 6.92, 8.59], [5.91, 10.83, 1.46], [9.31, 4.45, 1.05], [5.8, 1.7, 4.41], [8.19, 2.51, 5.39], [8.89, 5.73, 5.61], [10.64, 6.87, 4.22], [5.49, 4.91, 8.96], [7.82, 1.69, 0.69], [4.69, 8.7, 2.11], [1.56, 3.52, 8.27], [2.94, 6.48, 0.11], [0.68, 1.0, 10.13], [8.73, 8.09, 0.21], [1.55, 7.22, 2.55], [2.14, 3.13, 5.83], [5.99, 1.64, 9.85], [0.91, 9.09, 4.09], [4.09, 2.45, 2.18], [1.86, 2.04, 3.69], [6.84, 6.19, 0.03], [9.26, 10.54, 1.32], [0.67, 5.74, 0.88], [5.8, 7.1, 3.7], [0.48, 5.61, 7.2], [2.96, 2.76, 10.73], [7.31, 7.83, 8.9], [10.46, 4.68, 9.56], [9.84, 4.61, 3.57], [3.61, 4.88, 7.09], [9.94, 3.5, 7.26], [10.06, 7.64, 7.71], [10.81, 2.29, 5.1]], "P": [[6.01, 9.38, 1.53], [1.41, 1.96, 5.16], [2.82, 9.95, 9.03], [4.41, 7.58, 3.21], [0.43, 7.94, 3.28], [7.32, 2.17, 10.23], [5.09, 0.26, 4.5], [0.54, 7.13, 7.59], [9.35, 5.94, 4.22]], "Si": [[8.59, 0.47, 8.22], [9.78, 9.06, 0.9], [8.7, 1.0, 1.88], [2.9, 3.45, 7.3], [7.34, 2.11, 4.05], [1.59, 1.93, 0.18], [2.23, 6.03, 1.52], [9.58, 2.34, 6.2], [2.98, 1.4, 2.67], [9.09, 3.67, 2.43], [4.79, 5.79, 7.77], [7.3, 7.68, 10.44], [0.15, 4.29, 8.11], [2.76, 7.22, 9.64], [10.75, 4.53, 0.25], [7.27, 7.85, 3.71], [0.15, 10.46, 9.7], [3.72, 3.55, 1.04], [6.13, 4.84, 10.42]], "Y": [[2.54, 9.49, 5.67], [7.85, 7.31, 6.93], [5.05, 0.62, 8.07]]}}, "density": {"method": "The volume that VASP's r²SCAN+rVV10 gave after the learned potential's quench.", "known_error": "It was 4% from the measured density (root mean square) in 45 oxide glasses and dense films.", "g_per_cm3": 2.71}, "thermal_conductivity": {"method": "Calculated by the harmonic theory of Allen and Feldman, in r²SCAN+rVV10 without spin, by our plane-wave PAW DFT code. That relaxed the cell's atoms again at its volume, to 0.003 eV/Å, and found its force constants by perturbation theory, at 500 eV and Γ. They were interpolated to 4×4×4 wavevectors, with the long-ranged forces of the Born charges. A mode's diffusivity sums its couplings to the others by the heat flux, and we gave that sum's delta function a Gaussian's standard deviation of 1.6 meV, which is four spacings of the lower half of the modes. The modes have Bose–Einstein statistics, and the structure is frozen at every temperature. Anharmonicity, the long free paths of sound waves, any electrons' heat and a film's interfaces are left out.", "known_error": "It usually reads low, and it failed its check on films. For about 55 bulk oxide glasses at room temperature, it gave a median 0.8 of the measured value, and 0.65 to 1.1 for eight in ten. About a quarter of those were measured as diffusivities, which we multiplied by our own heat capacities. For 19 oxide and nitride films the median was 0.8 too, but that range was 0.5 to 1.6, and it predicted the changes between one laboratory's films no better than assuming none. In–Zn and In–Ga–Zn oxides read 0.45 to 0.75, and no oxide of Hf or Zr could be checked. Other temperatures are nearly unchecked, and the cold values can be much lower still, as Si₃N₄'s was at 100 K.", "at_300_k_w_per_m_k": 0.792, "along_x_y_and_z_at_300_k_w_per_m_k": [0.852, 0.77, 0.755], "by_temperature_w_per_m_k": {"100 K": 0.426, "150 K": 0.569, "200 K": 0.667, "250 K": 0.738, "300 K": 0.792, "400 K": 0.869, "500 K": 0.92, "600 K": 0.954}}, "dielectric_response": {"method": "Perturbation theory in r²SCAN+rVV10 by our DFT code, on a shifted 2×2×2 mesh, with the ions' part from the harmonic modes at Γ. One soft mode can dominate that part in a cell.", "known_error": "These weren't themselves checked against measurements. In 356 oxide cells both constants were a median 2% above those of a method in VASP, whose static constant erred by about 25% against measured oxides. That one was 1.6 to 1.8 times too high for five of nine films with much La or Zr, and only 0.4 to 0.6 of the four highest measured constants, those of Nb₂O₅, SrTa₂O₆, LaLuO₃ and a bismuth borate.", "electronic_dielectric_constant": 2.4, "static_dielectric_constant": 5.05, "mean_born_charges_e": {"O": -1.65, "P": 3.59, "Si": 3.35, "Y": 3.71}}, "run_times": ["r²SCAN+rVV10 relaxation, perturbation theory with a field and Allen–Feldman sums in our DFT code (96 atoms): 324 s on 16 vCPUs (AMD EPYC)."]}